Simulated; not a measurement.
{"material": "amorphous Si₇₈N₂₂ at 2.593 g/cm³", "family": "covalent amorphous films", "design": {"base": "Si", "second": "N", "second_percent": 22, "third": null, "third_percent": 0, "fourth": null, "fourth_percent": 0, "packing": 103}, "nominal_atomic_percent": {"N": 22.0, "Si": 78.0}, "method": "One cell of this glass, which learned potentials quenched from the melt and DFT then relaxed. One cell's values scatter about the glass's. Springs hindered gas molecules from forming while it was hot, and where there is Si they also hinder any O from bonding to C or H. The density is an input. So fast a quench leaves far more dangling bonds than a real film has, and the composition may really crystallise or unmix. VASP then calculated the cells in r²SCAN+rVV10 at one k-point, without spin. A cell counts as relaxed if no force is over 0.15 eV/Å. A learned potential proposes how the ions follow a strain or a field, and directions in which it slides are pinned. That can leave one cell's modulus a fifth too high. The moduli are Voigt's averages, an upper bound. Neighbours are counted within 0.4 Å of the sum of their covalent radii but not across four-membered rings, and their means are over the atoms other than hydrogen. The mean bond length averages each kind of bond's median, and leaves out bonds to hydrogen. The formation energy is from the elements' crystals and molecules, whose runs had their own cutoff and k-meshes, with no correction. The electrons' responses are plain r²SCAN's. The spectrum is of independent electrons on a finer mesh, with the empty bands raised by HSE06's shift. The index is at 633 nm, from ε∞ in a finite field, with that spectrum's dispersion. A defect's absorption can pull a cell's index below √ε∞.", "check_against_measurements": {"summary": "Against measurements on deposited films, at their measured densities, this method's mean error, and its root-mean-square error in a change, were: Young's modulus 15% high and 31% (9 cases, and 4 with no value); index 31% high and 76% (10 cases, and 7 with no value); dielectric constant κ 4% low and 23% (13 cases, and 1 with no value). Over amorphous materials of all sorts, they were 1% high and 2% for 50 bond lengths, and 1% high and 13% for 53 coordination numbers. The index did no better than predicting no change. No formation energy or thermal conductivity was compared.", "properties": {"Young's modulus": {"bar": "missed, with an error in a change of 31%, against a bar of 22% and 143% for predicting no change", "least_change_taken_as_resolved": "37%"}, "dielectric constant κ": {"bar": "missed, with an error in a change of 23%, against a bar of 15% and 40% for predicting no change", "least_change_taken_as_resolved": "27%"}, "mean bond length": {"bar": "missed, with an error in a change of 2.7% among films, against a bar of 2% and 22% for predicting no change", "least_change_taken_as_resolved": "4%"}, "mean coordination number": {"bar": "missed, with an error in a change of 13% (15% among films), against a bar of 10% and 69% for predicting no change", "least_change_taken_as_resolved": "17%"}}, "failed": {"refractive index": "an error in a change of 76%, against a bar of 3.5% and 18% for predicting no change"}}, "atoms_in_the_cell": {"N": 22, "Si": 78}, "density_g_per_cm3": 2.593, "youngs_modulus_gpa": 154.47, "mean_coordination": 3.82, "mean_bond_length_angstrom": 2.131, "formation_energy_ev_per_atom": -0.187, "pressure_gpa": 2.765, "bulk_modulus_gpa": 108.008, "shear_modulus_gpa": 61.218, "failures": [], "structure_from_the_learned_potential": {"cubic_cell_side_angstrom": 11.697, "positions_angstrom": {"N": [[6.087, 9.18, 9.93], [4.45, 9.453, 7.742], [5.376, 1.745, 9.653], [1.149, 10.643, 3.421], [5.193, 6.285, 3.175], [4.185, 9.381, 0.357], [2.261, 7.958, 7.218], [4.444, 7.534, 5.55], [3.788, 7.483, 9.638], [0.983, 8.091, 4.705], [5.632, 7.037, 11.536], [4.828, 0.111, 6.361], [3.734, 5.706, 7.564], [6.007, 7.296, 7.8], [6.118, 4.939, 6.381], [2.864, 11.624, 1.205], [6.626, 11.344, 8.263], [6.919, 2.512, 7.575], [2.977, 9.991, 5.398], [1.395, 9.202, 1.155], [3.263, 8.559, 3.065], [2.971, 6.963, 0.713]], "Si": [[1.584, 6.073, 1.269], [6.15, 0.156, 1.241], [8.495, 1.467, 3.064], [0.717, 6.094, 9.307], [11.263, 11.259, 3.903], [1.861, 3.355, 6.404], [4.036, 6.568, 11.104], [7.144, 9.766, 1.362], [3.006, 8.555, 1.324], [11.215, 4.101, 3.917], [6.952, 6.08, 0.39], [3.879, 4.302, 11.173], [10.546, 1.871, 4.32], [10.534, 2.618, 9.932], [5.092, 6.316, 6.695], [10.081, 9.875, 5.48], [1.368, 10.861, 1.675], [4.933, 11.077, 7.913], [11.59, 0.819, 1.016], [6.789, 8.813, 3.418], [3.264, 0.017, 5.609], [6.705, 4.204, 7.922], [5.107, 3.449, 9.443], [5.078, 8.298, 8.864], [3.766, 1.54, 3.892], [3.561, 8.78, 6.453], [2.067, 9.325, 4.105], [10.312, 7.897, 11.461], [0.858, 7.495, 6.338], [4.146, 0.487, 9.786], [1.079, 2.784, 1.285], [11.081, 8.001, 3.94], [4.92, 4.589, 3.466], [10.062, 4.19, 11.681], [3.067, 3.683, 4.478], [10.14, 5.191, 2.172], [8.941, 6.045, 10.827], [11.507, 8.371, 9.501], [7.538, 2.02, 6.04], [6.669, 4.008, 4.971], [6.371, 0.071, 5.478], [7.369, 9.908, 8.966], [2.107, 1.411, 9.296], [10.651, 8.336, 7.315], [8.473, 3.427, 1.845], [10.366, 3.733, 7.884], [2.991, 1.593, 1.743], [1.541, 4.386, 2.92], [5.757, 8.755, 11.574], [6.059, 1.003, 3.393], [2.119, 3.662, 9.84], [6.879, 6.612, 2.694], [4.168, 11.114, 0.222], [6.593, 3.764, 0.442], [4.573, 3.349, 1.47], [9.83, 11.48, 2.059], [9.16, 10.726, 10.125], [4.668, 7.799, 3.845], [0.163, 7.926, 1.543], [7.568, 1.703, 0.263], [9.831, 1.872, 6.52], [8.695, 1.26, 10.063], [0.398, 5.131, 7.061], [6.813, 1.294, 8.791], [3.404, 4.054, 7.938], [0.23, 0.805, 10.42], [9.252, 9.818, 0.529], [2.712, 6.809, 8.458], [11.254, 10.677, 9.164], [8.294, 5.161, 3.702], [1.577, 1.064, 6.978], [11.125, 11.638, 7.007], [9.076, 6.755, 6.892], [8.708, 5.244, 8.565], [0.654, 4.652, 11.344], [7.38, 8.27, 7.218], [7.652, 9.77, 5.367], [10.117, 5.998, 4.903]]}}, "structure_relaxed_by_dft": {"cubic_cell_side_angstrom": 11.697, "positions_angstrom": {"N": [[6.102, 9.178, 9.927], [4.429, 9.471, 7.76], [5.585, 1.708, 9.86], [1.126, 10.598, 3.407], [5.217, 6.3, 3.169], [4.167, 9.353, 0.33], [2.265, 7.93, 7.209], [4.443, 7.535, 5.547], [3.797, 7.463, 9.633], [0.971, 8.06, 4.68], [5.633, 7.04, 11.541], [4.843, 0.081, 6.34], [3.733, 5.671, 7.581], [5.994, 7.312, 7.773], [6.122, 4.924, 6.377], [2.847, 11.596, 1.213], [6.672, 11.312, 8.226], [6.827, 2.475, 7.53], [2.96, 9.981, 5.391], [1.393, 9.168, 1.136], [3.276, 8.556, 3.055], [2.996, 6.925, 0.71]], "Si": [[1.606, 6.029, 1.251], [6.111, 0.183, 1.196], [8.572, 1.477, 3.018], [0.68, 6.162, 9.347], [11.216, 11.143, 3.9], [1.8, 3.353, 6.417], [4.049, 6.542, 11.095], [7.117, 9.795, 1.359], [3.006, 8.524, 1.315], [11.265, 4.064, 3.939], [6.961, 6.1, 0.391], [3.929, 4.274, 11.179], [10.602, 1.821, 4.316], [10.542, 2.672, 9.963], [5.076, 6.302, 6.689], [10.108, 10.074, 5.683], [1.344, 10.824, 1.665], [4.969, 11.083, 7.901], [11.575, 0.8, 1.043], [6.805, 8.846, 3.43], [3.258, 0.008, 5.616], [6.696, 4.18, 7.917], [5.102, 3.438, 9.418], [5.075, 8.301, 8.862], [3.79, 1.544, 3.916], [3.553, 8.781, 6.455], [2.054, 9.29, 4.095], [10.299, 7.873, 11.459], [0.853, 7.482, 6.315], [4.193, 0.449, 9.805], [1.086, 2.754, 1.315], [11.073, 7.925, 3.821], [4.898, 4.619, 3.494], [10.078, 4.236, 0.043], [3.069, 3.675, 4.522], [10.326, 5.496, 2.296], [8.923, 6.048, 10.821], [11.452, 8.396, 9.462], [7.517, 2.03, 5.985], [6.674, 4.015, 4.945], [6.376, 0.05, 5.427], [7.399, 9.882, 8.966], [2.159, 1.386, 9.321], [10.635, 8.355, 7.258], [8.664, 3.466, 1.864], [10.348, 3.789, 7.903], [2.987, 1.556, 1.781], [1.576, 4.371, 2.933], [5.751, 8.755, 11.57], [6.116, 1.055, 3.357], [2.141, 3.624, 9.876], [6.919, 6.648, 2.677], [4.151, 11.079, 0.243], [6.679, 3.802, 0.683], [4.563, 3.352, 1.51], [9.823, 11.422, 2.049], [9.136, 10.761, 10.178], [4.677, 7.813, 3.843], [0.183, 7.852, 1.499], [6.79, 1.77, 11.336], [9.807, 1.977, 6.509], [8.701, 1.308, 10.149], [0.375, 5.168, 7.077], [6.974, 1.244, 8.7], [3.363, 4.013, 7.948], [0.242, 0.851, 10.468], [9.225, 9.779, 0.539], [2.698, 6.792, 8.47], [11.239, 10.731, 9.246], [8.303, 5.114, 3.613], [1.534, 1.052, 6.997], [11.011, 0.063, 7.156], [9.076, 6.754, 6.846], [8.674, 5.277, 8.554], [0.679, 4.596, 11.351], [7.38, 8.263, 7.186], [7.691, 9.798, 5.376], [10.144, 5.93, 4.87]]}}, "run_times": ["melt and quenches on learned NEPs in LAMMPS, and an anneal on PET-MAD-S 1.6, 6 runs (100 atoms): 2,181 to 4,981 s each on 4 vCPUs (AMD EPYC, Intel Xeon).", "r²SCAN+rVV10 relaxation in VASP, 6 runs (100 atoms): 415 to 1,345 s each on 16 vCPUs (AMD EPYC).", "r²SCAN response to a field in VASP, 3 runs (100 atoms): 1,491 to 3,110 s each on 16 vCPUs (AMD EPYC).", "r²SCAN+rVV10 force constants in VASP, 3 runs (100 atoms): 507 to 954 s each on 16 vCPUs (AMD EPYC, Intel Xeon).", "r²SCAN+rVV10 elastic constants in VASP, 6 runs (100 atoms): 1,034 to 1,824 s each on 16 vCPUs (AMD EPYC).", "HSE06 levels in VASP, 4 runs (100 atoms): 89 to 177 s each on 16 vCPUs (AMD EPYC).", "r²SCAN optical spectrum in VASP, 4 runs (100 atoms): 554 to 641 s each on 16 vCPUs (AMD EPYC).", "r²SCAN response to a field in VASP, with no result: 83 s on 16 vCPUs (AMD EPYC)."]}